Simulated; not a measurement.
{"material": "amorphous SiO₂/largely crystalline HfO₂ with an oxide layer of 75% Yb and 25% In", "family": "dipole layers between amorphous silica and largely crystalline hafnia", "design": {"dopant": "Yb", "codopant": "In", "share": 25}, "added_cations_1e14_per_cm2": {"In": 1.81, "Yb": 5.44}, "method": "Learned potentials made this structure. NEP89 quenched the two films, and PET-MAD relaxed them, and then, with every mass set to 25 u, melted the middle of the stack at 5000 K, held it at 3200 K for 4.5 ps, cooled it to 1400 K in 9 ps and then to 100 K, and relaxed it. r²SCAN in VASP at 420 eV (PAW, Γ point, dipole correction) then relaxed it for up to 12 steps, towards 0.12 eV/Å. Atoms tagged 0 stayed where the potentials put them, and those tagged 2 moved as one body. A threshold shift is the vacuum step of a blank, which is the same stack with a layer of HfO₂, less this stack's. The learned potential is poor for open 4f shells, so it melted Lu in place of Yb, and only the DFT relaxation tells the two apart. There Yb is trivalent, with its 4f electrons held in the core, so their levels are left out of the gap. Our DFT code has no PAW file of Eu, Gd or Yb with 4f in the core, so VASP calculated these cells. The undoped ones are our DFT code's.", "check_against_measurements": "This method missed its check: for six elements, differences between mean shifts were 0.32 V off, where 0.25 was allowed and predicting no change gives 0.44. That supports a large change's direction, and not its size. The other quantities are unchecked. No measured shift was compared for In. No measured shift was compared for Yb.", "limits": "There is no silicon channel, gate metal or fixed charge, and the layer was put at the interface by hand. The potentials have no explicit long-range electrostatics. PET-MAD's energies favour large dipoles more than r²SCAN's do, so it probably exaggerates differences between layers. The slab's free faces can set its gap. The melt's height is fixed by an assumed volume for each oxide, which the added thickness mostly repeats.", "note": "This is one small glass. Its step scatters from glass to glass by 0.6 to 1.2 V, depending on the layer, so only the mean of many is a prediction. A state's shares are of its weight inside VASP's PAW spheres, and another division would give other shares.", "zero_of_the_shifts": "The blank only adds HfO₂ to HfO₂, which should shift nothing, yet its vacuum step lies 0.26 ± 0.05 V from that of the stack with no layer, for an unknown cause. So the zero of these shifts is unsure by about that much, and those from the blank were mostly more negative than the measured ones. This layer's mean shift is negative from the blank and positive from the stack with no layer, so the calculation doesn't show which way it moves a threshold.", "threshold_shift_of_all_cells_V": {"mean": -0.165, "standard_error": 0.072, "cells": 125, "mean_from_the_stack_with_no_layer": 0.103}, "r2SCAN": {"vacuum_step_hafnia_less_silica_eV": -0.635, "slab_gap_eV": 3.525, "highest_filled_state_shares": {"O": 0.94, "Si": 0.0, "Hf": 0.06, "Yb": 0.0, "In": 0.0}, "lowest_empty_state_shares": {"O": 0.41, "Si": 0.04, "Hf": 0.08, "Yb": 0.07, "In": 0.41}, "threshold_shift_V": -0.885, "largest_force_left_eV_per_angstrom": 0.152, "dopants": {"In": {"effective_coordination_number": 4.69, "oxygen_bond_angstrom": 2.147, "share_of_its_oxygens_on_Si": 0.62, "share_of_its_oxygens_on_Hf": 0.5}, "Yb": {"effective_coordination_number": 5.27, "oxygen_bond_angstrom": 2.198, "share_of_its_oxygens_on_Si": 0.35, "share_of_its_oxygens_on_Hf": 0.77}}, "Si_O_Si_bridges": 42, "oxygens_on_one_Si": 12, "O_O_bonds": 0}, "structure_from_the_learned_potentials": {"cell_angstrom": [10.5, 10.5, 29.0], "elements": "O Si O Si O O O Si O O Si Si O O Si Si O Si O Si O O O O O O Si O O Si Si O Si O O O O O O O O O Si O Si Si Si Si O O O O O O O O Si Si O O O O Si Si O O Si O O O O Si O O Hf O Hf O O O O O O O Hf Hf O Hf O O O O O O O O O O O Hf O Hf O O O Hf Hf O Hf O Hf O O O O Hf O O O O O Hf Hf Hf O Hf O Hf O O O O O Hf Hf O Hf Hf Hf O Hf O Hf O O Yb O O Yb O Yb Yb O O Yb O O Yb In O O O In O", "tags": "10011010111001110001011000111001110010000001100101111000100010110011111012112111111111122212211122222221211122212221212122211111222121122221112211111111111111111111", "positions_angstrom": [[5.579, 1.19, 12.334], [8.084, 5.656, 6.533], [2.458, 1.23, 7.729], [1.376, 2.218, 13.913], [4.181, 6.156, 9.88], [4.621, 7.228, 5.438], [2.332, 2.978, 9.856], [8.967, 0.831, 7.118], [2.39, 7.884, 14.472], [5.062, 8.411, 10.341], [1.527, 2.159, 11.017], [7.81, 8.662, 6.735], [7.625, 8.585, 8.368], [0.163, 5.47, 12.32], [3.863, 7.438, 10.852], [6.352, 9.016, 9.456], [8.011, 5.58, 8.162], [2.859, 3.557, 5.7], [8.404, 7.239, 6.206], [7.149, 4.307, 12.763], [5.014, 1.647, 7.176], [6.58, 2.187, 18.003], [3.544, 2.366, 17.983], [6.356, 9.006, 6.103], [0.539, 3.223, 7.898], [4.599, 8.04, 7.902], [6.559, 1.935, 11.262], [9.158, 4.606, 10.327], [4.05, 7.418, 12.492], [5.016, 5.669, 5.852], [3.93, 6.607, 8.328], [4.036, 9.948, 13.495], [1.281, 7.407, 9.182], [2.23, 2.115, 12.497], [9.648, 1.973, 6.169], [4.716, 5.544, 7.43], [9.772, 9.822, 10.76], [10.43, 6.488, 8.886], [6.643, 5.344, 5.768], [5.637, 10.237, 8.691], [2.336, 6.854, 8.086], [2.965, 3.714, 7.312], [6.07, 1.26, 8.323], [8.432, 7.079, 10.481], [3.795, 8.393, 13.867], [10.417, 3.417, 6.379], [4.815, 8.59, 6.372], [9.834, 4.195, 11.743], [9.85, 0.458, 8.412], [7.151, 9.526, 10.748], [8.71, 3.875, 12.915], [7.141, 5.951, 12.719], [0.124, 2.842, 11.405], [3.967, 4.629, 5.105], [7.546, 1.38, 7.676], [0.984, 8.976, 8.977], [5.347, 0.407, 13.745], [3.644, 0.997, 6.587], [3.87, 9.921, 6.157], [9.304, 4.615, 6.148], [2.217, 7.541, 10.596], [1.226, 3.705, 5.397], [8.964, 5.971, 9.448], [8.396, 10.154, 11.509], [8.76, 9.914, 6.33], [3.258, 1.998, 5.341], [0.236, 10.268, 9.557], [5.026, 7.934, 14.804], [5.999, 1.969, 9.751], [8.032, 1.247, 11.524], [1.303, 0.728, 10.316], [2.073, 2.758, 8.264], [0.16, 8.189, 18.099], [3.196, 9.085, 22.073], [7.459, 4.602, 16.708], [8.344, 10.398, 19.001], [1.444, 7.971, 22.358], [8.353, 7.305, 20.051], [1.487, 7.815, 20.335], [6.075, 7.685, 18.017], [0.821, 9.753, 16.133], [10.378, 7.517, 13.871], [5.029, 2.558, 20.245], [1.036, 5.379, 19.416], [9.646, 9.993, 17.562], [2.897, 6.345, 19.806], [5.144, 0.073, 19.682], [10.194, 0.058, 23.461], [8.443, 4.156, 23.887], [4.942, 4.155, 23.895], [3.074, 7.393, 18.137], [8.446, 1.35, 23.836], [1.446, 9.41, 23.885], [1.604, 2.481, 20.193], [6.642, 3.528, 11.458], [3.308, 5.204, 14.136], [10.193, 9.085, 22.072], [8.443, 9.407, 23.887], [4.943, 6.598, 23.838], [3.195, 5.305, 23.463], [10.191, 1.308, 21.877], [3.196, 0.054, 23.464], [1.441, 6.599, 23.83], [8.424, 2.541, 20.199], [1.44, 1.351, 23.834], [5.097, 3.621, 18.497], [10.342, 6.959, 19.667], [6.894, 4.926, 18.628], [6.694, 0.056, 23.464], [3.196, 3.836, 22.072], [8.442, 2.72, 22.361], [8.717, 0.706, 16.136], [6.69, 3.836, 22.074], [3.196, 1.308, 21.881], [4.944, 9.406, 23.891], [6.966, 1.121, 19.732], [6.688, 6.559, 21.882], [6.604, 10.214, 14.502], [6.691, 9.087, 22.071], [2.691, 10.304, 18.83], [10.194, 6.558, 21.877], [8.442, 7.971, 22.361], [6.692, 5.304, 23.465], [1.349, 5.88, 14.148], [0.239, 1.471, 17.646], [4.519, 9.123, 18.385], [3.401, 9.364, 16.602], [6.758, 1.156, 16.156], [1.447, 4.157, 23.887], [3.195, 6.559, 21.88], [4.947, 1.349, 23.84], [4.765, 7.778, 20.208], [8.445, 6.596, 23.831], [3.292, 1.375, 19.817], [6.431, 6.614, 19.652], [10.195, 3.834, 22.072], [4.944, 7.968, 22.362], [1.446, 2.72, 22.36], [10.195, 5.305, 23.46], [5.092, 1.529, 14.92], [1.813, 7.987, 16.651], [8.803, 8.749, 16.189], [4.943, 2.718, 22.364], [6.692, 1.31, 21.88], [4.537, 5.238, 19.538], [5.449, 6.043, 14.078], [8.587, 9.325, 12.898], [5.96, 3.989, 13.827], [2.319, 0.714, 16.849], [5.943, 10.113, 17.154], [9.783, 2.566, 15.845], [10.266, 3.042, 19.194], [7.699, 2.978, 15.565], [7.087, 6.19, 15.586], [6.76, 8.359, 16.073], [9.354, 4.054, 17.371], [5.293, 4.21, 16.55], [4.139, 3.419, 14.979], [9.937, 9.539, 14.502], [0.758, 3.701, 14.323], [1.18, 6.182, 16.038], [0.154, 1.163, 14.134], [8.995, 7.129, 12.425], [2.475, 2.009, 15.107]]}, "structure_after_r2SCAN": {"cell_angstrom": [10.5, 10.5, 29.0], "elements": "O Si O Si O O O Si O O Si Si O O Si Si O Si O Si O O O O O O Si O O Si Si O Si O O O O O O O O O Si O Si Si Si Si O O O O O O O O Si Si O O O O Si Si O O Si O O O O Si O O Hf O Hf O O O O O O O Hf Hf O Hf O O O O O O O O O O O Hf O Hf O O O Hf Hf O Hf O Hf O O O O Hf O O O O O Hf Hf Hf O Hf O Hf O O O O O Hf Hf O Hf Hf Hf O Hf O Hf O O Yb O O Yb O Yb Yb O O Yb O O Yb In O O O In O", "tags": "10011010111001110001011000111001110010000001100101111000100010110011111012112111111111122212211122222221211122212221212122211111222121122221112211111111111111111111", "positions_angstrom": [[5.537, 1.242, 12.268], [8.084, 5.656, 6.533], [2.458, 1.23, 7.729], [1.271, 2.312, 13.882], [4.183, 6.172, 9.883], [4.621, 7.228, 5.438], [2.316, 3.013, 9.851], [8.967, 0.831, 7.118], [2.249, 8.004, 14.387], [5.101, 8.399, 10.342], [1.488, 2.21, 11.007], [7.81, 8.662, 6.735], [7.625, 8.585, 8.368], [0.111, 5.546, 12.289], [3.867, 7.465, 10.846], [6.366, 9.023, 9.453], [8.011, 5.58, 8.162], [2.859, 3.557, 5.7], [8.404, 7.239, 6.206], [7.068, 4.382, 12.722], [5.014, 1.647, 7.176], [6.394, 2.3, 17.91], [3.371, 2.491, 17.899], [6.356, 9.006, 6.103], [0.539, 3.223, 7.898], [4.599, 8.04, 7.902], [6.536, 2.0, 11.23], [9.108, 4.642, 10.328], [4.023, 7.497, 12.484], [5.016, 5.669, 5.852], [3.93, 6.607, 8.328], [3.942, 10.035, 13.418], [1.278, 7.406, 9.183], [2.174, 2.172, 12.491], [9.648, 1.973, 6.169], [4.716, 5.544, 7.43], [9.775, 9.869, 10.777], [10.43, 6.488, 8.886], [6.643, 5.344, 5.768], [5.637, 10.237, 8.691], [2.336, 6.854, 8.086], [2.965, 3.714, 7.312], [6.07, 1.26, 8.323], [8.404, 7.132, 10.441], [3.678, 8.497, 13.843], [10.417, 3.417, 6.379], [4.815, 8.59, 6.372], [9.785, 4.254, 11.747], [9.85, 0.458, 8.412], [7.162, 9.6, 10.709], [8.638, 3.951, 12.91], [7.059, 6.026, 12.659], [0.088, 2.907, 11.39], [3.967, 4.629, 5.105], [7.546, 1.38, 7.676], [0.984, 8.976, 8.977], [5.258, 0.483, 13.68], [3.644, 0.997, 6.587], [3.87, 9.921, 6.157], [9.304, 4.615, 6.148], [2.224, 7.562, 10.584], [1.226, 3.705, 5.397], [8.948, 6.0, 9.444], [8.383, 10.234, 11.49], [8.76, 9.914, 6.33], [3.258, 1.998, 5.341], [0.24, 10.277, 9.559], [4.869, 8.016, 14.817], [5.98, 2.008, 9.72], [8.013, 1.324, 11.498], [1.286, 0.776, 10.296], [2.073, 2.758, 8.264], [0.014, 8.322, 18.037], [3.013, 9.175, 21.964], [7.287, 4.696, 16.637], [8.148, 10.525, 18.901], [1.26, 8.061, 22.249], [8.172, 7.395, 19.947], [1.314, 7.912, 20.239], [5.901, 7.802, 17.951], [0.667, 9.876, 16.089], [10.26, 7.578, 13.87], [4.86, 2.678, 20.146], [0.856, 5.502, 19.315], [9.492, 10.123, 17.512], [2.721, 6.465, 19.713], [4.967, 0.198, 19.58], [10.011, 0.148, 23.352], [8.26, 4.246, 23.778], [4.758, 4.245, 23.786], [2.919, 7.529, 18.063], [8.262, 1.44, 23.727], [1.263, 9.5, 23.776], [1.433, 2.589, 20.104], [6.608, 3.592, 11.408], [3.215, 5.332, 14.092], [10.01, 9.176, 21.963], [8.259, 9.498, 23.778], [4.76, 6.688, 23.729], [3.012, 5.395, 23.354], [10.008, 1.398, 21.768], [3.013, 0.145, 23.355], [1.258, 6.69, 23.721], [8.236, 2.648, 20.103], [1.256, 1.441, 23.725], [4.918, 3.739, 18.402], [10.167, 7.07, 19.585], [6.705, 5.038, 18.541], [6.511, 0.146, 23.354], [3.013, 3.926, 21.963], [8.259, 2.81, 22.252], [8.571, 0.818, 16.076], [6.507, 3.927, 21.965], [3.012, 1.399, 21.772], [4.761, 9.497, 23.782], [6.779, 1.247, 19.643], [6.505, 6.649, 21.772], [6.497, 10.274, 14.449], [6.508, 9.177, 21.962], [2.525, 10.426, 18.76], [10.01, 6.648, 21.768], [8.259, 8.061, 22.252], [6.509, 5.395, 23.356], [1.262, 5.99, 14.118], [0.072, 1.599, 17.567], [4.352, 9.246, 18.301], [3.229, 9.499, 16.524], [6.623, 1.248, 16.103], [1.263, 4.248, 23.778], [3.012, 6.649, 21.771], [4.764, 1.44, 23.731], [4.583, 7.877, 20.12], [8.262, 6.687, 23.722], [3.129, 1.495, 19.728], [6.244, 6.716, 19.562], [10.012, 3.924, 21.963], [4.76, 8.059, 22.253], [1.262, 2.81, 22.251], [10.012, 5.396, 23.351], [4.993, 1.624, 14.831], [1.656, 8.114, 16.609], [8.655, 8.86, 16.167], [4.76, 2.809, 22.255], [6.509, 1.401, 21.771], [4.341, 5.352, 19.416], [5.34, 6.153, 14.004], [8.504, 9.401, 12.876], [5.828, 4.092, 13.739], [2.141, 0.844, 16.803], [5.775, 10.221, 17.07], [9.607, 2.676, 15.754], [10.11, 3.163, 19.126], [7.524, 3.075, 15.496], [6.96, 6.294, 15.53], [6.623, 8.457, 16.033], [9.164, 4.145, 17.294], [5.144, 4.316, 16.46], [4.015, 3.511, 14.896], [9.804, 9.623, 14.486], [0.665, 3.804, 14.27], [1.093, 6.295, 15.998], [0.043, 1.268, 14.089], [8.9, 7.195, 12.405], [2.368, 2.109, 15.072]]}, "run_times": ["melt and quench of 2 cells with the learned potential PET-MAD, 64 runs (164 atoms): 4,088 to 6,541 s each on 4 vCPUs (AMD EPYC).", "r²SCAN relaxation in VASP, 127 runs (164 atoms): 902 to 9,894 s each on 16 vCPUs (AMD EPYC, Intel Xeon).", "HSE06 single point in VASP, 4 runs (164 atoms): 1,234 to 2,274 s each on 16 vCPUs (AMD EPYC).", "r²SCAN relaxation in VASP, with no result as it passed its time limit: 24,004 s on 16 vCPUs (AMD EPYC)."]}